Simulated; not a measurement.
{"formula": "Er2Ni2In", "space_group": "Cmmm", "property": "surface energy and work function", "of": {"face": "(0 0 1)", "termination": "half a plane of Er, with Ni2In at 1.80 Å beneath it as cut"}, "method": {"name": "r²SCAN on a slab", "program": "our DFT code", "known_error": "In our r²SCAN tests, work functions were 0.2 eV too low on average and up to 0.7 (37 faces of 16 crystals), and five elements' mean surface energies within 21% of measurement; compounds' are untested."}, "notes": ["The slab has no spin, so any moment that Ni would take up at the face is left out.", "The surface stress is rough: in our test on one face of a metal, it went from 0.8 to 1.9 N/m with the mesh and the thickness.", "The cut leaves half of one plane on each side, and a face that ends in a whole plane can have very different values.", "The cut breaks 22.1 Er–Ni (2.77 to 2.90 Å), 14.7 Er–In (3.29 Å), 7.4 Er–Er (3.60 Å) and 3.7 In–In (3.60 Å) bonds per nm², for the two new faces together.", "The slab is bare and stoichiometric. A learned potential (PET-OMat) chose its cut and starting positions, from which r²SCAN relaxed it. A reconstruction may have been missed, and no other thickness was tried.", "The remaining notes are on the crystal's structure and ground state.", "Er is calculated as trivalent, with its 4f electrons held in the core, so their moment and levels are left out. Its PAW file is pslibrary's, regenerated with an added f projector that was set by agreement with VASP."], "values": {"surface_energy_J_per_m2": 1.61, "work_function_eV": 3.15, "tensile_surface_stress_averaged_over_directions_N_per_m": 1.1, "outer_atoms_move_out_from_slab_middle_A": {"Er": -0.19}}, "structure": {"cell": {"a": 3.859, "b": 14.092, "c": 3.597}, "sites": [["Er", "4i", 0, 0.139, 0], ["Ni", "4j", 0, 0.3008, 0.5], ["In", "2c", 0.5, 0, 0.5]], "relaxed_in": "r²SCAN", "starting_structure": "a calculated one from the Materials Project", "slab": {"atoms": 40, "thickness_A": 14.4, "surface_cell": {"a": 3.86, "b": 14.09, "gamma": 90.0}}}, "ground_state": {"method": "r²SCAN", "program": "our DFT code", "energy_above_hull_meV_per_atom": 0, "magnetic_order_without_4f_moments": "none"}, "notes_on_the_results": {"notes": ["Another cut of this face gives 1.56 J/m², as the mean of its two sides."]}, "run_times": {"this_property": ["The learned potential PET-OMat, first guess at the structure, which DFT may not use (5 atoms): 8 s on 4 vCPUs (AMD EPYC).", "The learned potential PET-OMat, screening and relaxations of candidate slabs, 3 runs (at most 112 atoms): from 26 s (1 face) to 87 s (12 faces) on 16 vCPUs, summing to 2.7 min.", "Our DFT code, r²SCAN relaxation in a fixed cell, 4 runs (cell with vacuum): from 28 s (20 atoms, 50 k-points, 4 steps) to 67 s (40 atoms, 30 k-points, 5 steps) on 16 vCPUs, summing to 3.1 min.", "Our DFT code, r²SCAN single point, 4 runs: from 64 s (5 atoms, 2,128 k-points) to 1.7 min (10 atoms, 224 k-points, cell with vacuum) on 4 vCPUs (Intel Xeon), summing to 5.0 min.", "Our DFT code, r²SCAN single point, 4 runs: from 26 s (10 atoms, 1,064 k-points) to 54 s (40 atoms, 56 k-points, cell with vacuum) on 16 vCPUs, summing to 2.7 min.", "Together these used 2.6 vCPU-hours.", "These runs were for 4 cuts of its faces together."]}}